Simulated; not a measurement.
{"formula": "Mg2AlB6", "space_group": "Pbam", "property": "electric field gradients and quadrupole couplings", "method": {"name": "r²SCAN", "program": "dft", "known_error": "In our tests on 74 crystals, 83 quadrupole couplings of various elements lay typically 10% from the measured ones, and within 25% four times in five, though small ones can be far off."}, "notes": ["The gradients are for atoms at rest. Vzz is the tensor's principal value of largest size. A coupling is the size of eQVzz/h, for the isotope's tabulated quadrupole moment Q (Stone, IAEA, INDC(NDS)-0833, 2021). A site's number counts its element's sites in the structure's order."], "caution": "Some of these results are doubtful; see the notes after them.", "structure": {"cell": {"a": 8.918, "b": 11.181, "c": 3.368}, "sites": [["Mg", "4g", 0.0546, 0.1241, 0], ["Mg", "4g", 0.183, 0.4143, 0], ["Al", "4g", 0.1399, 0.6792, 0], ["B", "4h", 0.0218, 0.2874, 0.5], ["B", "4h", 0.0525, 0.5639, 0.5], ["B", "4h", 0.1005, 0.9723, 0.5], ["B", "4h", 0.13, 0.8192, 0.5], ["B", "4h", 0.2035, 0.2383, 0.5], ["B", "4h", 0.2454, 0.0779, 0.5]], "relaxed_in": "r²SCAN", "starting_structure": "a calculated one from the Open Quantum Materials Database"}, "values": {"sites": {"Mg1": {"Vzz_1e21_V_per_m2": -0.21, "asymmetry": 0.07, "isotope": "25Mg", "quadrupole_coupling_size_MHz": 1.03, "highest_NQR_line_MHz": 0.308}, "Mg2": {"Vzz_1e21_V_per_m2": -0.24, "asymmetry": 0.39, "isotope": "25Mg", "quadrupole_coupling_size_MHz": 1.14, "highest_NQR_line_MHz": 0.334}, "Al": {"Vzz_1e21_V_per_m2": 0.49, "asymmetry": 0.17, "Vzz_axis": "at 84° to its shortest bond (to B)", "isotope": "27Al", "quadrupole_coupling_size_MHz": 1.75, "highest_NQR_line_MHz": 0.522}, "B1": {"Vzz_1e21_V_per_m2": 1.48, "asymmetry": 0.5, "isotope": "11B", "quadrupole_coupling_size_MHz": 1.45, "highest_NQR_line_MHz": 0.756}, "B2": {"Vzz_1e21_V_per_m2": 1.59, "asymmetry": 0.61, "isotope": "11B", "quadrupole_coupling_size_MHz": 1.56, "highest_NQR_line_MHz": 0.827}, "B3": {"Vzz_1e21_V_per_m2": 1.6, "asymmetry": 0.54, "isotope": "11B", "quadrupole_coupling_size_MHz": 1.57, "highest_NQR_line_MHz": 0.822}, "B4": {"Vzz_1e21_V_per_m2": 1.66, "asymmetry": 0.39, "isotope": "11B", "quadrupole_coupling_size_MHz": 1.63, "highest_NQR_line_MHz": 0.836}, "B5": {"Vzz_1e21_V_per_m2": 1.61, "asymmetry": 0.57, "isotope": "11B", "quadrupole_coupling_size_MHz": 1.58, "highest_NQR_line_MHz": 0.833}, "B6": {"Vzz_1e21_V_per_m2": 1.33, "asymmetry": 0.59, "isotope": "11B", "quadrupole_coupling_size_MHz": 1.3, "highest_NQR_line_MHz": 0.689}}}, "ground_state": {"method": "r²SCAN", "program": "dft", "energy_above_hull_meV_per_atom": 14, "magnetic_order": "none"}, "notes_on_the_results": {"notes": ["At Al, a coarser mesh of k-points changes the gradient by 5%.", "By Löwdin's projections, Al's p orbital along the axis of Vzz holds 0.62 electrons, and the two across it 0.57 each on average. These counts move charge from anions to cations, so they compare only between sites with like neighbours, and to about 0.03 electron. In our tests an imbalance of under 0.2 electron followed the gradient poorly.", "At Mg1, Mg2, B1, B2, B3, B4, B5 and B6, a coarser mesh of k-points may change the gradient by up to a quarter, or by 0.04 × 10²¹ V/m² where it is small."]}, "run_times": {"this_property": ["r²SCAN single point with electric field gradients, 2 runs (36 atoms): 7 s (162 k-points) and 14 s (320 k-points) on 16 vCPUs (AMD EPYC).", "r²SCAN single point (36 atoms, 264 k-points): 19 s on 16 vCPUs (AMD EPYC).", "Together these used 11 vCPU-minutes."]}}